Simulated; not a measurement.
{"formula": "ZnS", "space_group": "P3m1", "property": "elastic stiffness", "method": {"name": "r²SCAN, from the stresses under strains of about 1% with the atoms relaxed, at 0 K", "program": "dft", "known_error": "In our tests of r²SCAN on semiconductors and insulators without moments, the bulk modulus was typically 6% from the measured one (167 crystals), and the shear modulus 4%, mostly too high (57)."}, "notes": ["The constants are the independent ones, in Voigt's notation, with x along a and y in the plane of a and b.", "The first three moduli are a polycrystal's, as Hill's means of Reuss's and Voigt's bounds, and they give the sound speeds and the Debye temperature. The hydrostatic bulk modulus is a single crystal's, in the limit of zero pressure. The minimum conductivity is Cahill's estimate of what vibrations alone would carry in the same solid fully disordered, at high temperature, and isn't the crystal's.", "An elastically stable crystal can still have unstable vibrations.", "The remaining notes are on the crystal's structure and ground state.", "The gap in r²SCAN is typically 20 to 30% too narrow, by our tests."], "structure": {"cell": {"a": 3.809, "c": 24.933}, "sites": [["Zn", "1a", 0, 0, 0], ["Zn", "1a", 0, 0, 0.2502], ["Zn", "1a", 0, 0, 0.5004], ["Zn", "1b", "1/3", "2/3", 0.125], ["Zn", "1b", "1/3", "2/3", 0.3754], ["Zn", "1b", "1/3", "2/3", 0.7502], ["Zn", "1c", "2/3", "1/3", 0.6252], ["Zn", "1c", "2/3", "1/3", 0.8752], ["S", "1a", 0, 0, 0.0936], ["S", "1a", 0, 0, 0.3439], ["S", "1a", 0, 0, 0.594], ["S", "1b", "1/3", "2/3", 0.2187], ["S", "1b", "1/3", "2/3", 0.4691], ["S", "1b", "1/3", "2/3", 0.8439], ["S", "1c", "2/3", "1/3", 0.7188], ["S", "1c", "2/3", "1/3", 0.9688]], "relaxed_in": "r²SCAN", "starting_structure": "a calculated one from the Materials Project"}, "values": {"bulk_modulus_GPa": 78.4, "shear_modulus_GPa": 35.6, "young_modulus_GPa": 92.7, "poisson_ratio": 0.3, "elastically_stable": true, "elastic_constants_GPa": {"C11": 129, "C12": 59.5, "C13": 45.0, "C33": 148, "C44": 30.3, "C14": 0.0}, "density_g_per_cm3": 4.13, "hydrostatic_bulk_modulus_GPa": 78.4, "bulk_modulus_bounds_GPa": [78.4, 78.4], "shear_modulus_bounds_GPa": [34.9, 36.2], "universal_anisotropy_index": 0.18, "bulk_over_shear_modulus": 2.2, "young_moduli_along_x_y_z_GPa": [97.1, 97.1, 127], "linear_compressibilities_along_x_y_z_per_TPa": [4.32, 4.32, 4.12], "longitudinal_sound_speed_km_per_s": 5.52, "transverse_sound_speed_km_per_s": 2.93, "mean_sound_speed_km_per_s": 3.28, "debye_temperature_K": 362, "minimum_lattice_thermal_conductivity_W_per_m_K": 0.87}, "measured": ["Measured on ZnS (phase not stated): Debye temperature 315 K (calorimetric, limit T to 0 K).", "Measured on ZnS (phase not stated): Debye temperature 336 K.", "Measured on ZnS (phase not stated): Debye temperature 315 K (calorimetric, low-temperature limit).", "Measured on ZnS (phase not stated): Poisson's ratio 0.29 (CVD).", "Measured on ZnS (phase not stated): Poisson's ratio 0.29.", "Measured on ZnS (F-43m): Young's modulus 74.5 GPa (Cleartran grade).", "Measured on ZnS (F-43m): Young's modulus 74.5 GPa (Cleartran).", "Measured on ZnS (β, F-43m): bulk modulus 76.6 GPa.", "Measured on ZnS (zincblende, F-43m): bulk modulus 77.6 GPa.", "Measured on ZnS (cubic ZnS type, F-43m): bulk modulus 76 GPa (mean cation polyhedral modulus, equals crystal's by symmetry).", "Measured on ZnS (phase not stated): density 4.087 g/cm³ (298 K).", "Measured on ZnS (wurtzite, P63mc): density 4.075 g/cm³.", "Measured on ZnS (α, P63mc): density 3.98 g/cm³ (300 K).", "Measured on ZnS (phase not stated): longitudinal speed of sound 5.51 km/s.", "Measured on ZnS (sphalerite, F-43m): longitudinal speed of sound 5.31 km/s.", "Measured on ZnS (phase not stated): longitudinal speed of sound 5.47 km/s.", "Measured on ZnS (β, F-43m): shear modulus 31.2 GPa.", "Measured on ZnS (F-43m): shear modulus 31.5 GPa (295 K, Voigt-Reuss-Hill average of measured elastic constants).", "Measured on ZnS (cubic, F-43m): shear modulus 33 GPa (293 K, polycrystal average from single-crystal data).", "Measured on ZnS (sphalerite, F-43m): transverse speed of sound 2.56 km/s (mean value for mineral).", "Measured on ZnS (F-43m): transverse speed of sound 2.78 km/s (from the shear modulus and density)."], "ground_state": {"method": "r²SCAN", "program": "dft", "energy_above_hull_meV_per_atom": 0, "magnetic_order": "none"}, "run_times": {"this_property": ["r²SCAN relaxation in a fixed cell for the elastic constants, 5 runs (16 atoms, 144 k-points): from 6 s (1 step) to 28 s (4 steps) on 16 vCPUs (AMD EPYC), summing to 1.9 min."]}}